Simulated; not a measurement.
{"formula": "Sc2Zn16Ge", "space_group": "R3m", "property": "relaxed structure and formation energy", "method": {"name": "r²SCAN", "program": "dft", "known_error": "On alloys and other crystals with few anions or none in our tests, it missed measured formation enthalpies by 0.05 eV per atom and volumes by 1.5% on average. Its competing phases and elements may have used any of our builds. Put on one zero, their energies agreed within 0.13 meV per atom in nine of ten, but about one magnetic run in fifty ended in another state."}, "notes": ["A learned potential took the relaxation's first steps, and DFT finished it. No distortion of lower symmetry was looked for, except any that an order of spins or orbitals brings, so the crystal may be unstable against one.", "The hull is built from a list of measured and predicted phases of these elements, in the same method. Most of those were relaxed by a learned potential and then loosely by DFT, which in a few left the potential's cell as it was.", "In our tests the cohesive energies of 22 transition metals missed by 0.4 eV per atom on average, and a compound carries its elements' errors in proportion.", "The states at the Fermi level are averaged over about 0.1 eV.", "A label such as Sc1 counts that element's sites, in the structure's order.", "The formation energy is relative to hcp Sc (ferromagnetic in r²SCAN, unlike the real metal; the moments lower that metal by about 40 meV per Sc atom), hcp Zn and diamond Ge.", "Our list of phases has no other structure of this formula, so none was compared."], "values": {"formation_energy_eV_per_atom": -0.187, "energy_above_hull_meV_per_atom": 27, "cohesive_energy_eV_per_atom": 2.05, "band_gap_eV": 0.0, "states_at_fermi_level_per_eV_per_atom": 0.27, "unenhanced_sommerfeld_coefficient_mJ_per_K2_per_mol_of_atoms": 0.63, "density_g_per_cm3": 6.98, "volume_Å3_per_atom": 15.13, "magnetic_order": "none", "dimensions_of_bonding": 3, "is_polar": true, "nearest_neighbours_Å": {"Zn–Zn": 2.47, "Zn–Ge": 2.53, "Sc–Ge": 2.87, "Sc–Zn": 3.01}, "neighbours": {"Sc1": "1 Ge at 2.87 Å and 18 Zn at 3.03 to 3.35 Å", "Sc2": "19 Zn at 3.01 to 3.36 Å", "Zn1": "1 Ge at 2.53 Å, 12 Zn (3 at 2.65, 3 at 2.81 and 6 at 3.05 Å) and 1 Sc at 3.01 Å", "Zn2": "9 Zn at 2.54 to 2.66 Å, 1 Ge at 2.74 Å and 2 Sc at 3.25 and 3.35 Å [icosahedron]", "Zn3": "9 Zn at 2.47 to 2.81 Å and 3 Sc (1 at 3.23, 1 at 3.28 and 1 at 3.36 Å) [distorted icosahedron]", "Zn4": "8 Zn at 2.47 to 2.66 Å, 1 Ge at 2.83 Å and 3 Sc (1 at 3.16, 1 at 3.32 and 1 at 3.33 Å) [distorted icosahedron]", "Zn5": "9 Zn at 2.54 to 3.05 Å, 2 Sc at 3.03 Å and 1 Ge at 3.10 Å", "Ge": "13 Zn at 2.53 to 3.10 Å and 1 Sc at 2.87 Å"}, "lowest_mixture_of_other_formulas": [{"formula": "ScZn12", "space_group": "I4/mmm", "share_of_atoms": 0.871, "formation_energy_eV_per_atom": -0.163, "structure_is_from": "the Materials Project"}, {"formula": "ScZnGe", "space_group": "P6_3/mmc", "share_of_atoms": 0.115, "formation_energy_eV_per_atom": -0.625, "structure_is_by_analogy": true}, {"formula": "Ge", "share_of_atoms": 0.014}], "energy_above_that_mixture_meV_per_atom": 27}, "structure": {"cell": {"a": 8.85, "c": 12.711}, "sites": [["Sc", "3a", 0, 0, 0], ["Sc", "3a", 0, 0, 0.3383], ["Zn", "3a", 0, 0, 0.5751], ["Zn", "9b", 0.1622, 0.8378, 0.5028], ["Zn", "9b", 0.1629, 0.8371, 0.1612], ["Zn", "9b", 0.1751, 0.8249, 0.8451], ["Zn", "18c", 0.0003, 0.3166, 0.6695], ["Ge", "3a", 0, 0, 0.7739]], "relaxed_in": "r²SCAN", "before_relaxation": {"source": "a calculated one from the Alexandria database", "space_group": "R3m", "cell": {"a": 8.987, "c": 12.859}, "sites": [["Sc", "3a", 0, 0, 0], ["Sc", "3a", 0, 0, 0.3378], ["Zn", "3a", 0, 0, 0.5743], ["Zn", "9b", 0.1624, 0.8376, 0.5026], ["Zn", "9b", 0.1626, 0.8374, 0.1615], ["Zn", "9b", 0.1757, 0.8243, 0.8446], ["Zn", "18c", 0.0002, 0.3192, 0.6695], ["Ge", "3a", 0, 0, 0.7736]]}}, "notes_on_the_results": {"notes": ["The relaxed crystal is itself among the listed phases, one from Alexandria.", "No lower state came from starting with parallel or opposed spins."]}, "run_times": {"relaxation_and_ground_state": ["The learned potential PET-MAD, first guess at the structure, which DFT may not use (19 atoms): 12 s on 4 vCPUs (AMD EPYC).", "r²SCAN single point, 3 runs (19 atoms): from 31 s (32 k-points, spin-polarised) to 37 s (112 k-points, light settings) on 4 vCPUs (Intel Xeon), summing to 1.7 min.", "r²SCAN single point, 9 runs: from 15 s (19 atoms, 112 k-points, spin-polarised, light settings) to 70 s (38 atoms, 64 k-points, spin-polarised, light settings) on 16 vCPUs (Intel Xeon), summing to 4.5 min.", "r²SCAN relaxation (19 atoms, 175 k-points, 5 steps): 25 s on 16 vCPUs (Intel Xeon).", "r²SCAN single point with band energies (19 atoms, 175 k-points, bands at 98 k-points): 35 s on 16 vCPUs (Intel Xeon).", "Together these used 95 vCPU-minutes."]}}